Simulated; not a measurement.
{"formula": "CaPtP2O7", "space_group": "Imma", "property": "band gap", "method": {"name": "HSE06, without phonons or spin–orbit coupling, but for the values that name the coupling", "program": "dft", "known_error": "We have no test on such crystals, and in our tests on nine compounds of Pd, Pt or Ir without moments, none an oxide, fluoride or chloride, HSE06 missed the measured gap by 0.3 eV on average, either way."}, "notes": ["The change that spin–orbit coupling makes to the gap is from HSE06 made self-consistent with it.", "Coordinates of k are in the reciprocal axes of the conventional cell."], "structure": {"cell": {"a": 5.938, "b": 12.95, "c": 7.252}, "sites": [["Ca", "4a", 0, 0, 0], ["Pt", "4c", 0.25, 0.25, 0.25], ["P", "8h", 0, 0.1392, 0.561], ["O", "4e", 0, 0.25, 0.6608], ["O", "8h", 0, 0.0574, 0.7037], ["O", "16j", 0.2178, 0.1361, 0.4434]], "relaxed_in": "r²SCAN", "starting_structure": "a guess, made by putting other elements into another crystal's structure, and relaxing or resizing it with learned potentials"}, "values": {"band_gap_eV": 2.01, "gap_type": "indirect, but nearly direct", "valence_top_at": "zone-boundary point k = (0, 1, 0)", "conduction_bottom_at": "zone-boundary point k = (0, 0.5, 0.5)", "least_direct_gap_eV": 2.02, "least_direct_gap_at": "zone-boundary point k = (0, 0.5, 0.5)", "band_gap_with_spin_orbit_eV": 2.04, "least_direct_gap_with_spin_orbit_eV": 2.05}, "ground_state": {"method": "r²SCAN", "program": "dft", "energy_above_hull_meV_per_atom": 9, "band_gap_eV": 0.73, "band_gap_with_spin_orbit_eV": 0.75, "magnetic_order": "none"}, "notes_on_the_results": {"notes": ["The remaining notes are on the crystal's structure and ground state.", "The crystal's relaxation began in space group Pnma with 44 atoms in the primitive cell, and ended within 0.03 Å of the higher symmetry of space group Imma."]}, "run_times": {"this_property": ["HSE06 single point with band energies, 2 runs (22 atoms): 13 s (16 k-points, bands at 1 k-point) and 63 s (75 k-points, bands at 5 k-points) on 16 vCPUs (AMD EPYC).", "HSE06+SOC single point with band energies (22 atoms, 16 k-points, bands at 1 k-point): 97 s on 16 vCPUs (AMD EPYC).", "Together these used 46 vCPU-minutes."]}}